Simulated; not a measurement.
{"formula": "Pt3CrO8", "space_group": "P6_3mc", "property": "Bader charges", "method": {"name": "r²SCAN, with Bader's analysis of the density", "program": "our DFT code", "known_error": "In our tests on over 100 crystals, our DFT code's and VASP's mean charges of an element differed by 0.01 e in the median, and by about 0.3 e at most, in perchlorates, where our DFT code's match a calculation with all the electrons."}, "notes": ["Sites are numbered by element in the order of the structure's list, and are given only where an element's atoms differ by 0.05 e or more.", "A Bader charge is not an oxidation state: in a salt it's usually smaller, and in an alloy it also counts how the atoms share the space.", "Our own script averages the atoms' charges, and gives any maximum of the density on a bond between two like atoms of a non-metal or metalloid to those atoms.", "Electrons between the atoms, as in an electride, count as an atom's unless the density has a maximum there.", "The values leave out spin–orbit coupling.", "The remaining notes are on the crystal's structure and ground state.", "Without a U, r²SCAN can turn an insulating oxide or halide with moments into a metal.", "r²SCAN can give a metal moments that are too large, or that the real one lacks, and can choose the wrong order."], "caution": "The crystal's structure or ground state is in some doubt; see the notes after the results.", "structure": {"cell": {"a": 6.091, "c": 8.601}, "sites": [["Pt", "6c", 0.1678, 0.8322, 0], ["Cr", "2b", "1/3", "2/3", 0.2881], ["O", "2a", 0, 0, 0.1124], ["O", "2b", "1/3", "2/3", 0.8863], ["O", "6c", 0.1683, 0.8317, 0.3861], ["O", "6c", 0.4754, 0.5246, 0.1339]], "relaxed_in": "r²SCAN", "starting_structure": "a calculated one from the Alexandria database"}, "values": {"mean_charges_e": {"Pt": 1.66, "Cr": 1.98, "O": -0.87}, "charges_of_unlike_sites_e": {"O1": -0.8, "O2": -0.78, "O3": -0.93, "O4": -0.85}, "mean_basin_volumes_Å3": {"Pt": 12.7, "Cr": 7.6, "O": 11.6}}, "ground_state": {"method": "r²SCAN", "program": "our DFT code", "energy_above_hull_meV_per_atom": 106, "magnetic_order": "ferromagnetic", "kind_of_order_is_decided_in_this_method": false}, "notes_on_the_results": {"notes": ["The remaining notes are on the crystal's structure and ground state.", "The magnetic order is undecided, since the lowest states are too close to rank with confidence.", "The Cr ions lie on a symmetry axis and, by a rough count from the net moment, may have their d level partly filled, and no run started from a Jahn–Teller distortion that alternates from ion to ion. So r²SCAN could have missed a gap that needs such a distortion, or an order of the orbitals or charges."]}, "run_times": {"this_property": ["Our DFT code, r²SCAN single point with Bader charges (24 atoms, 384 k-points, spin-polarised): 49 s on 16 vCPUs (AMD EPYC)."]}}